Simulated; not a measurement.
{"formula": "GaAlAs2", "space_group": "R3m", "property": "band gap", "method": {"name": "HSE06, without phonons or spin–orbit coupling, but for the values that name the coupling", "program": "dft", "known_error": "In our tests on 150 semiconductors to which it gave 1 to 4 eV, HSE06 missed the measured gap by 0.3 eV on average, and was up to about 1 eV too narrow in ionic ones."}, "notes": ["The change that spin–orbit coupling makes to the gap is from HSE06 made self-consistent with it.", "In our tests on 16 gaps under 4 eV, HSE06 with the coupling was 0.2 eV narrower than measured on average, and it can be 1 eV narrower in an ionic crystal."], "values": {"band_gap_eV": 1.72, "gap_type": "direct", "valence_top_at": "Γ", "conduction_bottom_at": "Γ", "least_direct_gap_eV": 1.72, "band_gap_with_spin_orbit_eV": 1.6, "least_direct_gap_with_spin_orbit_eV": 1.6}, "structure": {"cell": {"a": 4.012, "c": 19.652}, "sites": [["Ga", "3a", 0, 0, 0], ["Al", "3a", 0, 0, 0.4995], ["As", "3a", 0, 0, 0.125], ["As", "3a", 0, 0, 0.6247]], "relaxed_in": "r²SCAN", "starting_structure": "a calculated one from the Materials Project"}, "ground_state": {"method": "r²SCAN", "program": "dft", "energy_above_hull_meV_per_atom": 3, "band_gap_eV": 1.34, "magnetic_order": "none"}, "run_times": {"this_property": ["HSE06 single point with band energies (4 atoms, 196 k-points, bands at 1 k-point): 49 s on 16 vCPUs (Intel Xeon).", "r²SCAN+SOC single point with band energies (4 atoms, 64 k-points, with a search for the band edges over many further k-points): 12 s on 4 vCPUs (Intel Xeon 6975P-C).", "HSE06+SOC single point (4 atoms, 196 k-points): 46 s on 16 vCPUs (AMD EPYC).", "Together these used 26 vCPU-minutes."]}}